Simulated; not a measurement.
{"formula": "La6PtSe3S2", "space_group": "C2/m", "property": "band gap", "method": {"name": "HSE06, without phonons or spin–orbit coupling, but for the values that name the coupling", "program": "dft", "known_error": "In our tests HSE06 closed several narrow gaps, of up to 0.3 eV, and an optical one of 0.75 eV. A zero can also be false where the real crystal has a lower symmetry."}, "notes": ["The calculation keeps the crystal's symmetry, so it could miss a gap that needs orbitals or charges to order, or atoms to pair."], "structure": {"cell": {"a": 18.765, "b": 4.194, "c": 8.546, "beta": 103.82}, "sites": [["La", "4i", 0.1683, 0, 0.0927], ["La", "4i", 0.1694, 0, 0.5748], ["La", "4i", 0.4966, 0, 0.7631], ["Pt", "2a", 0, 0, 0], ["Se", "2c", 0, 0, 0.5], ["Se", "4i", 0.3343, 0, 0.1688], ["S", "4i", 0.3318, 0, 0.6657]], "relaxed_in": "r²SCAN+rVV10", "starting_structure": "a calculated one from the Alexandria database"}, "values": {"band_gap_eV": 0.0, "band_gap_with_spin_orbit_eV": 0.0}, "ground_state": {"method": "r²SCAN+rVV10", "program": "dft", "energy_above_hull_meV_per_atom": 19, "band_gap_eV": 0.0, "band_gap_with_spin_orbit_eV": 0.0, "magnetic_order": "none"}, "notes_on_the_results": {"notes": ["When HSE06 is made self-consistent with spin–orbit coupling, there is still no gap."]}, "run_times": {"this_property": ["HSE06 single point with band energies (12 atoms, 80 k-points, bands at 14 k-points): 45 s on 32 vCPUs (AMD EPYC).", "HSE06 single point (12 atoms, 80 k-points): 30 s on 32 vCPUs (AMD EPYC).", "r²SCAN+SOC single point with band energies (12 atoms, 96 k-points, with a search for the band edges over many further k-points): 47 s on 16 vCPUs (AMD EPYC).", "HSE06+SOC single point with band energies (12 atoms, 80 k-points, bands at 4 k-points): 6.5 min on 32 vCPUs (AMD EPYC).", "r²SCAN single point (12 atoms, 36 k-points): 10 s on 4 vCPUs (AMD EPYC).", "r²SCAN single point (12 atoms, 288 k-points): 16 s on 16 vCPUs (AMD EPYC).", "r²SCAN single point with band energies (12 atoms, 160 k-points, bands at 225 k-points): 23 s on 16 vCPUs (AMD EPYC).", "Together these used 4.6 vCPU-hours."]}}